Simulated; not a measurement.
{"formula": "TmCr4Al8", "space_group": "I4/mmm", "property": "electric field gradients and quadrupole couplings", "method": {"name": "r²SCAN", "program": "our DFT code", "known_error": "In our tests on 74 crystals, none a known magnet or with a U, 83 quadrupole couplings lay typically 10% from the measured ones, but small ones can be far off, and in four salts with nearly degenerate d orbitals Fe's Mössbauer splittings were mostly 1.6 to 3 times too large."}, "notes": ["The gradients are for atoms at rest. Vzz is the tensor's principal value of largest size. A coupling is the size of eQVzz/h, for the isotope's tabulated quadrupole moment Q (Stone, IAEA, INDC(NDS)-0833, 2021). A site's number counts its element's sites in the structure's order.", "The gradients are those of the magnetic state, whose order, uneven filling of the orbitals or slight distortion can give a site a gradient or an asymmetry that the structure's symmetry forbids. Where it makes a site's atoms differ, the largest is given. An NQR line leaves out the hyperfine field of that order, which would split it.", "In our tests on five metals of lanthanides with 4f in the core, each relaxed in both codes, our DFT code's and VASP's gradients at atoms other than the lanthanide and Pt differed by up to a quarter, and small ones and their asymmetries by more.", "Any hyperfine field from the 4f moments of Tm is left out.", "The remaining notes are on the crystal's structure and ground state.", "Tm is calculated as trivalent, with its 4f electrons held in the core, so their moment and levels are left out. Its PAW file is pslibrary's, regenerated with an added f projector that was set by agreement with VASP.", "r²SCAN puts the magnetic metals Cr, Fe and Co too low in energy beside many of their compounds, so one that has been made can seem unstable, most of all where that element is among its competing phases.", "r²SCAN can give a metal moments that are too large, or that the real one lacks, and can choose the wrong order."], "caution": "Some of these results are doubtful; see the notes after them.", "structure": {"cell": {"a": 8.976, "c": 5.179}, "sites": [["Tm", "2a", 0, 0, 0], ["Cr", "8f", 0.25, 0.25, 0.25], ["Al", "8i", 0.3479, 0, 0], ["Al", "8j", 0.2754, 0.5, 0]], "relaxed_in": "r²SCAN", "starting_structure": "a calculated one from the Materials Project"}, "values": {"sites": {"Tm": {"Vzz_1e21_V_per_m2": null}, "Cr": {"Vzz_1e21_V_per_m2": -3.28, "asymmetry": 0.14, "isotope": "53Cr", "quadrupole_coupling_size_MHz": 11.9, "highest_NQR_line_MHz": 5.96}, "Al1": {"Vzz_1e21_V_per_m2": 1.88, "asymmetry": 0.65, "Vzz_axis": "along c", "isotope": "27Al", "quadrupole_coupling_size_MHz": 6.65, "highest_NQR_line_MHz": 1.86}, "Al2": {"Vzz_1e21_V_per_m2": 2.85, "asymmetry": 0.77, "Vzz_axis": "at right angles to c", "isotope": "27Al", "quadrupole_coupling_size_MHz": 10.1, "highest_NQR_line_MHz": 2.78}}}, "ground_state": {"method": "r²SCAN", "program": "our DFT code", "energy_above_hull_meV_per_atom": 2, "magnetic_order_without_4f_moments": "antiferromagnetic"}, "notes_on_the_results": {"notes": ["In 10²¹ V/m², Vzz comes out as +10.3 (asymmetry 0.00) at Tm. That isn't given as a value, since the 4f electrons are frozen as a round shell, which leaves out their own gradient.", "By Löwdin's projections, Al1's p orbital along the axis of Vzz holds 0.66 electrons, and the two across it 0.81 each on average; Al2's p orbital along the axis of Vzz holds 0.67 electrons, and the two across it 0.84 each on average. These counts move charge from anions to cations, so they compare only between sites with like neighbours, and to about 0.03 electron. In our tests an imbalance of under 0.2 electron followed the gradient poorly.", "At Cr, a coarser mesh of k-points may change the gradient by up to a quarter, or by 0.04 × 10²¹ V/m² where it is small."]}, "run_times": {"this_property": ["Our DFT code, r²SCAN single point with electric field gradients, 2 runs (26 atoms, spin-polarised): 18 s (128 k-points) and 25 s (250 k-points) on 16 vCPUs (AMD EPYC).", "Our DFT code, r²SCAN single point (26 atoms, 250 k-points, spin-polarised): 28 s on 16 vCPUs (AMD EPYC).", "Together these used 19 vCPU-minutes."]}}